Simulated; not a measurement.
{"material": "amorphous Si₆₇Li₃₃ oxide", "nominal_atomic_percent": {"Li": 13.17, "O": 60.08, "Si": 26.75}, "how_its_cells_were_made": "The learned potential PET-MAD-S 1.6 cooled 6 melts of about 99 atoms (starting temperature 4000 to 4400 K) at 110 to 120 K/ps, with its pressure corrected to DFT's, to 45% of their starting temperature, and then to 300 K in a few ps. VASP, in r²SCAN+rVV10 without spin, then relaxed each glass's atoms and volume at 0 K. Springs kept the hot anions from pairing. So fast a quench leaves more disorder than a real glass has, and the composition may really crystallise or unmix.", "cells": 6, "density": {"method": "The volume that VASP's r²SCAN+rVV10 gave after the learned potential's quench.", "known_error": "It was 4% from the measured density (root mean square) in 45 oxide glasses and dense films.", "g_per_cm3": 2.35}, "thermal_conductivity": {"method": "Calculated by the harmonic theory of Allen and Feldman, in r²SCAN+rVV10 without spin, by our plane-wave PAW DFT code. That relaxed each cell's atoms again at its volume, to 0.003 eV/Å, and found its force constants by perturbation theory, at 500 eV and Γ. They were interpolated to 4×4×4 wavevectors, with the long-ranged forces of the Born charges. A mode's diffusivity sums its couplings to the others by the heat flux, and we gave that sum's delta function a Gaussian's standard deviation of 1.4 to 1.5 meV, which is four spacings of the lower half of the modes. The modes have Bose–Einstein statistics, and the structure is frozen at every temperature. Anharmonicity, the long free paths of sound waves, any electrons' heat and a film's interfaces are left out.", "known_error": "It usually reads low, and it failed its check on films. For about 55 bulk oxide glasses at room temperature, it gave a median 0.8 of the measured value, and 0.65 to 1.1 for eight in ten. About a quarter of those were measured as diffusivities, which we multiplied by our own heat capacities. For 19 oxide and nitride films the median was 0.8 too, but that range was 0.5 to 1.6, and it predicted the changes between one laboratory's films no better than assuming none. In–Zn and In–Ga–Zn oxides read 0.45 to 0.75, and no oxide of Hf or Zr could be checked. Other temperatures are nearly unchecked, and the cold values can be much lower still, as Si₃N₄'s was at 100 K.", "numerical_tests": "In tests on three to fourteen oxide cells each, other k-points, a higher cutoff or HSE06 moved the value at 300 K by under 2%. Twice the atoms moved Al₂O₃'s by 2%, and SiO₂'s by −1 ± 8%. VASP's force constants, with our own sum, agreed within 3% in two cells.", "cautions": ["Some of these results are doubtful; see the notes after them."], "at_300_k_w_per_m_k": 1.01, "its_standard_error_over_the_cells": 0.02, "by_cell_at_300_k_w_per_m_k": {"1": 1.03, "2": 0.935, "3": 1.03, "4": 1.06, "5": 1.04, "6": 0.978}, "thermal_diffusivity_at_300_k_mm2_per_s": 0.501, "by_temperature_w_per_m_k": {"100 K": 0.479, "150 K": 0.684, "200 K": 0.83, "250 K": 0.935, "300 K": 1.01, "400 K": 1.12, "500 K": 1.19, "600 K": 1.23}, "notes_on_the_results": {"cautions": ["In cell 5, some interpolated modes away from Γ are imaginary, and are left out."]}}, "minimum_thermal_conductivity": {"method": "Cahill and Pohl's formula, for comparison, with the speeds of sound from Voigt's averages of VASP's r²SCAN+rVV10 elastic constants. For those a learned potential proposed how the ions follow a strain.", "known_error": "For about 75 oxides and nitrides, the value at 300 K was a median 1.0 times the measured one, and 0.7 to 1.6 for eight in ten. Such cells' Young's moduli average about a fifth under the measured ones, so the speeds are probably a tenth low.", "longitudinal_and_transverse_speeds_km_per_s": [5.84, 3.51], "at_300_k_w_per_m_k": 1.1, "at_high_temperature_w_per_m_k": 1.3}, "thermodynamics": {"method": "Our harmonic sums over the same r²SCAN+rVV10 modes of our DFT code, at constant volume.", "known_error": "They weren't checked against measurements. They leave out anharmonicity, expansion, the glass transition and the configurational entropy.", "heat_capacity_j_per_g_k": {"100 K": 0.301, "150 K": 0.483, "200 K": 0.634, "250 K": 0.757, "300 K": 0.858, "400 K": 1.01, "500 K": 1.11, "600 K": 1.18}, "vibrational_entropy_at_300_k_j_per_k_and_mole_of_atoms": 14.6, "zero_point_energy_mev_per_atom": 97.9}, "vibrations": {"method": "Our sums over the same harmonic r²SCAN+rVV10 modes and Allen–Feldman diffusivities of our DFT code, with the cells pooled. A participation ratio is 1 where all atoms share a mode's energy equally.", "known_error": "They weren't checked against measurements. In four cells of various glasses, VASP's wavenumbers agreed within about 5 cm⁻¹ (root mean square). So small a cell describes the lowest band poorly, and overstates a localised mode's participation ratio.", "columns": ["per cent of the modes", "their mean diffusivity in mm²/s", "per cent of the conductivity at 300 K", "their mean participation ratio at Γ", "per cent of the infrared intensity at Γ, by the Born charges of every cell"], "by_wavenumber_per_cm": {"0 to 100": [5.4, 0.929, 15.8, 0.45, 0.2], "100 to 200": [12.4, 0.689, 26.2, 0.48, 1.1], "200 to 300": [13.0, 0.554, 20.5, 0.43, 2.7], "300 to 400": [13.8, 0.461, 16.2, 0.46, 5.4], "400 to 500": [13.4, 0.351, 10.5, 0.47, 13.4], "500 to 600": [7.1, 0.296, 3.9, 0.35, 5.2], "600 to 700": [5.3, 0.294, 2.4, 0.32, 3.2], "700 to 800": [6.2, 0.267, 2.0, 0.28, 5.0], "800 to 900": [3.5, 0.147, 0.5, 0.19, 3.3], "900 to 1000": [4.1, 0.092, 0.3, 0.1, 16.8], "1000 to 1100": [8.2, 0.193, 0.8, 0.21, 30.3], "1100 to 1200": [6.4, 0.284, 0.7, 0.2, 11.6], "1200 to 1300": [1.2, 0.245, 0.1, 0.07, 1.8]}}, "dielectric_response": {"method": "Perturbation theory in r²SCAN+rVV10 by our DFT code, on a shifted 2×2×2 mesh, with the ions' part from the harmonic modes at Γ. One soft mode can dominate that part in a cell, so these are medians over every cell.", "known_error": "These weren't themselves checked against measurements. In 356 oxide cells both constants were a median 2% above those of a method in VASP, whose static constant erred by about 25% against measured oxides. That one was 1.6 to 1.8 times too high for five of nine films with much La or Zr, and only 0.4 to 0.6 of the four highest measured constants, those of Nb₂O₅, SrTa₂O₆, LaLuO₃ and a bismuth borate.", "electronic_dielectric_constant": 2.33, "static_dielectric_constant": 5.43, "mean_born_charges_e": {"Li": 1.05, "O": -1.64, "Si": 3.16}}, "run_times": ["r²SCAN+rVV10 relaxation, perturbation theory with a field and Allen–Feldman sums in our DFT code, 6 runs (96 to 102 atoms): 265 to 408 s each on 16 vCPUs (AMD EPYC)."]}